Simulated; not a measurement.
{"formula": "Cs2SnAs2", "space_group": "Ibam", "property": "band gap", "method": {"name": "HSE06, without phonons or spin–orbit coupling, but for the values that name the coupling", "program": "dft", "known_error": "In our tests on 150 semiconductors to which it gave 1 to 4 eV, HSE06 missed the measured gap by 0.3 eV on average, and was up to about 1 eV too narrow in ionic ones."}, "notes": ["The change that spin–orbit coupling makes to the gap is from HSE06 made self-consistent with it.", "Coordinates of k are in the reciprocal axes of the conventional cell."], "structure": {"cell": {"a": 7.707, "b": 14.698, "c": 6.932}, "sites": [["Cs", "8j", 0.1598, 0.3531, 0], ["Sn", "4a", 0, 0, 0.25], ["As", "8j", 0.1758, 0.099, 0]], "relaxed_in": "r²SCAN+rVV10", "starting_structure": "a measured one from the Crystallography Open Database"}, "values": {"band_gap_eV": 1.68, "gap_type": "indirect", "valence_top_at": "zone-boundary point k = (0, 1, 0)", "conduction_bottom_at": "Γ", "least_direct_gap_eV": 2.0, "least_direct_gap_at": "Γ", "band_gap_with_spin_orbit_eV": 1.68, "least_direct_gap_with_spin_orbit_eV": 1.99}, "ground_state": {"method": "r²SCAN+rVV10", "program": "dft", "energy_above_hull_meV_per_atom": 0, "band_gap_eV": 1.31, "band_gap_with_spin_orbit_eV": 1.32, "magnetic_order": "none"}, "run_times": {"this_property": ["HSE06 single point with band energies (10 atoms, 48 k-points, bands at 5 k-points): 43 s on 16 vCPUs (AMD EPYC).", "HSE06 single point (10 atoms, 16 k-points): 13 s on 16 vCPUs (AMD EPYC).", "HSE06+SOC single point (10 atoms, 16 k-points): 69 s on 16 vCPUs (AMD EPYC).", "Together these used 33 vCPU-minutes."]}}